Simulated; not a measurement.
{"formula": "Si3N4", "space_group": "P6_3/m", "property": "effective masses", "method": {"name": "r²SCAN without spin–orbit coupling or phonons, as the bare bands' conductivity masses, averaged over each edge's carriers at 300 K", "program": "The DFT code and BoltzTraP2 26.3.1", "known_error": "In our tests against HSE06 with spin–orbit coupling, r²SCAN's mean masses were 8% off for the electrons of 12 semiconductors and 13% off for the holes of nine, which were mostly too light."}, "notes": ["A carrier's mass is the harmonic mean over directions.", "The distance to the next band is the least at one k-point, among the states within 0.1 eV of the edge.", "Coordinates of k are in the reciprocal axes of the conventional cell.", "The remaining notes are on the crystal's structure and ground state.", "The gap in r²SCAN is typically 20 to 30% too narrow, by our tests."], "values": {"electron_mass_mₑ": 0.51, "electron_masses_by_direction_mₑ": {"in the ab plane": 1.5, "along c": 0.22}, "electron_density_of_states_mass_mₑ": 0.77, "effective_density_of_conduction_states_at_300_K_per_cm3": 1.7e+19, "conduction_bottom_at": "Γ", "distance_to_the_next_conduction_band_eV": 0.2, "hole_mass_mₑ": 1.1, "hole_masses_by_direction_mₑ": {"in the ab plane": 0.91, "along c": 1.9}, "hole_density_of_states_mass_mₑ": 1.8, "effective_density_of_valence_states_at_300_K_per_cm3": 5.8e+19, "valence_top_at": "near k = (0, 0, 0.17)", "distance_to_the_next_valence_band_eV": 0.52}, "measured": ["Measured on Si3N4 (amorphous): electron mass 0.5 m_e (film, approximate value)."], "structure": {"cell": {"a": 7.606, "c": 2.906}, "sites": [["Si", "6h", 0.1754, 0.406, 0.25], ["N", "2c", "1/3", "2/3", 0.25], ["N", "6h", 0.3303, 0.2991, 0.25]], "relaxed_in": "r²SCAN", "starting_structure": "a measured one from the Crystallography Open Database"}, "ground_state": {"method": "r²SCAN", "program": "dft", "energy_above_hull_meV_per_atom": 0, "magnetic_order": "none"}, "run_times": {"this_property": ["r²SCAN single point with band energies, 2 runs (14 atoms, 72 k-points): 5 s (bands at 1 k-point) and 12 s (bands at 64 k-points) on 4 vCPUs (Intel Xeon).", "r²SCAN single point with band energies, 5 runs (14 atoms, 72 k-points): from 4 s (bands at 255 k-points) to 8 s (bands at 250 k-points) on 16 vCPUs (AMD EPYC), summing to 28 s.", "BoltzTraP2, band interpolation and Boltzmann transport (14 atoms, 7 bands, 721 irreducible k-points): 51 s on 4 vCPUs (AMD EPYC).", "Together these used 12 vCPU-minutes."]}}